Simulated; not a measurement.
{"formula": "C14H8Br2O2", "space_group": "P2_12_12", "property": "band gap", "method": {"name": "HSE06, without phonons or spin–orbit coupling, but for the values that name the coupling", "program": "dft", "known_error": ""}, "notes": ["Coordinates of k are in the reciprocal axes of the conventional cell."], "structure": {"cell": {"a": 5.82, "b": 26.163, "c": 3.833}, "sites": [["C", "4c", 0.006, 0.12, 0.4877], ["C", "4c", 0.0504, 0.9728, 0.4033], ["C", "4c", 0.0713, 0.6033, 0.187], ["C", "4c", 0.087, 0.0701, 0.5357], ["C", "4c", 0.1349, 0.1615, 0.5971], ["C", "4c", 0.1536, 0.6523, 0.2451], ["C", "4c", 0.2028, 0.5622, 0.2964], ["H", "4c", 0.0905, 0.4033, 0.056], ["H", "4c", 0.0733, 0.2001, 0.5582], ["H", "4c", 0.1581, 0.8739, 0.3606], ["H", "4c", 0.1412, 0.5239, 0.2484], ["O", "4c", 0.2338, 0.9674, 0.2523], ["Br", "4c", 0.0303, 0.2917, 0.0995]], "relaxed_in": "r²SCAN+rVV10", "starting_structure": "a measured one from the Crystallography Open Database"}, "values": {"band_gap_eV": 3.52, "gap_type": "direct", "valence_top_at": "zone-boundary point k = (0.5, 0, 0)", "conduction_bottom_at": "zone-boundary point k = (0.5, 0, 0)", "least_direct_gap_eV": 3.52, "band_gap_with_spin_orbit_eV": 3.52}, "ground_state": {"method": "r²SCAN+rVV10", "program": "dft", "energy_above_hull_meV_per_atom": 268, "band_gap_eV": 2.34, "magnetic_order": "none"}, "notes_on_the_results": {"notes": ["Spin–orbit coupling doesn't change the gap in r²SCAN on this structure, and so is taken not to change HSE06's.", "The remaining notes are on the crystal's structure and ground state.", "Its volume ends 7% smaller than in the measured structure from which it began. The calculation leaves out thermal and zero-point expansion."]}, "run_times": {"this_property": ["HSE06 single point with band energies (52 atoms, 24 k-points, bands at 4 k-points): 55 s on 32 vCPUs (Intel Xeon).", "r²SCAN single point (52 atoms, 20 k-points): 26 s on 4 vCPUs (Intel Xeon).", "r²SCAN single point (52 atoms, 70 k-points): 40 s on 16 vCPUs (Intel Xeon).", "r²SCAN single point with band energies, 2 runs (52 atoms, 20 k-points): 14 s (bands at 8 k-points) and 32 s (bands at 50 k-points) on 16 vCPUs (Intel Xeon).", "r²SCAN+SOC single point with band energies (52 atoms, 20 k-points, with a search for the band edges over many further k-points): 3.5 min on 16 vCPUs (Intel Xeon).", "Together these used 1.8 vCPU-hours.", "Of these, the runs added for a study of the band edges with spin–orbit coupling (methods run: r²SCAN, r²SCAN+SOC) used 81 vCPU-minutes.", "A calculation may also rest on runs that weren't added for it."]}}